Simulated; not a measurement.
{"formula": "NaCa2TcO5", "space_group": "Immm", "property": "relaxed structure and formation energy", "method": {"name": "r²SCAN", "program": "dft", "known_error": "On oxides and halides in our tests, it missed measured formation enthalpies by 0.07 eV per atom and volumes by 1% on average. Its competing phases and elements may have used any of our builds. Put on one zero, their energies agreed within 0.13 meV per atom in nine of ten, but about one magnetic run in fifty ended in another state."}, "notes": ["A learned potential took the relaxation's first steps, and DFT finished it. No distortion of lower symmetry was looked for, except any that an order of spins or orbitals brings, so the crystal may be unstable against one.", "The hull is built from a list of measured and predicted phases of these elements, in the same method. Most of those were relaxed by a learned potential and then loosely by DFT, which in a few left the potential's cell as it was.", "In our tests the cohesive energies of 22 transition metals missed by 0.4 eV per atom on average, and a compound carries its elements' errors in proportion.", "The density takes Tc's mass number as 98.", "The states at the Fermi level are averaged over about 0.1 eV.", "A label such as O1 counts that element's sites, in the structure's order.", "The formation energy is relative to bcc Na, fcc Ca, hcp Tc and O₂ molecules.", "Our list of phases has no other structure of this formula, so none was compared.", "Technetium has no stable isotope, so this crystal is radioactive.", "Without a U, r²SCAN can turn an insulating oxide or halide with moments into a metal.", "r²SCAN can give a metal moments that are too large, or that the real one lacks, and can choose the wrong order."], "caution": "Some of these results are doubtful; see the notes after them.", "values": {"formation_energy_eV_per_atom": -2.369, "energy_above_hull_meV_per_atom": 75, "cohesive_energy_eV_per_atom": 5.23, "band_gap_eV": 0.0, "states_at_fermi_level_per_eV_per_atom": 0.25, "unenhanced_sommerfeld_coefficient_mJ_per_K2_per_mol_of_atoms": 0.6, "density_g_per_cm3": 3.88, "volume_Å3_per_atom": 13.35, "magnetic_order": "antiferromagnetic", "kind_of_order_is_decided_in_this_method": false, "net_moment_μB_per_formula_unit": 0.0, "dimensions_of_bonding": 3, "is_polar": false, "nearest_neighbours_Å": {"Tc–O": 1.89, "Ca–O": 2.26, "Na–O": 2.85}, "neighbours": {"Na": "10 O (8 at 2.85 and 2 at 2.89 Å)", "Ca": "7 O (2 at 2.26, 1 at 2.42 and 4 at 2.50 Å)", "Tc": "6 O (2 at 1.89 and 4 at 1.97 Å) [TcO₆ octahedron, angles 85 to 95°]", "O1": "2 Tc at 1.89 Å (180° apart), 2 Ca at 2.42 Å and 2 Na at 2.89 Å", "O2": "1 Tc at 1.97 Å, 3 Ca (1 at 2.26 and 2 at 2.50 Å) and 2 Na at 2.85 Å"}, "shortest_distances_of_other_pairs_Å": {"Ca–Tc": 3.07, "Na–Tc": 3.45, "Ca–Ca": 3.52, "Na–Ca": 3.61, "Na–Na": 3.78, "Tc–Tc": 3.78}, "lowest_mixture_of_other_formulas": [{"formula": "Na2TcO4", "space_group": "Fd-3m", "share_of_atoms": 0.389, "formation_energy_eV_per_atom": -1.789, "structure_is_from": "Alexandria"}, {"formula": "CaO", "space_group": "Fm-3m", "share_of_atoms": 0.333, "formation_energy_eV_per_atom": -3.219, "structure_is_from": "the Materials Project"}, {"formula": "CaTcO3", "space_group": "Pnma", "share_of_atoms": 0.278, "formation_energy_eV_per_atom": -2.433, "structure_is_from": "the Materials Project"}], "energy_above_that_mixture_meV_per_atom": 75}, "structure": {"cell": {"a": 3.78, "b": 5.782, "c": 10.996}, "sites": [["Na", "2a", 0, 0, 0], ["Ca", "4j", 0.5, 0, 0.2799], ["Tc", "2c", 0.5, 0.5, 0], ["O", "2d", 0.5, 0, 0.5], ["O", "8l", 0, 0.229, 0.3676]], "relaxed_in": "r²SCAN", "before_relaxation": {"source": "a calculated one from the Alexandria database", "space_group": "Immm", "cell": {"a": 3.805, "b": 5.849, "c": 11.131}, "sites": [["Na", "2a", 0, 0, 0], ["Ca", "4j", 0.5, 0, 0.2796], ["Tc", "2c", 0.5, 0.5, 0], ["O", "2d", 0.5, 0, 0.5], ["O", "8l", 0, 0.229, 0.3667]]}}, "notes_on_the_results": {"notes": ["Through its 10 O, Na shares faces with 2 Na, 4 Ca and 4 Tc, edges with 4 Ca, and corners with 2 Na and 8 Ca. Through its 7 O, Ca shares faces with 2 Na and 2 Tc, edges with 2 Na and 6 Ca, and corners with 4 Na, 1 Ca and 2 Tc. Through its 6 O, Tc shares faces with 4 Na and 4 Ca, and corners with 4 Ca and 2 Tc (Tc–O–Tc 180°).", "The magnetic order is undecided, since the lowest states are too close to rank with confidence.", "Its electrons could fill whole bands, but these overlap the next by at least 1.14 eV."]}, "run_times": {"relaxation_and_ground_state": ["The learned potential PET-MAD, first guess at the structure, which DFT may not use (9 atoms): 16 s on 4 vCPUs (AMD EPYC).", "r²SCAN single point, 7 runs: from 10 s (9 atoms, 144 k-points, light settings) to 25 s (9 atoms, 240 k-points, spin-polarised, light settings) on 4 vCPUs (Intel Xeon), summing to 2.0 min.", "r²SCAN single point, 9 runs (spin-polarised): from 5 s (18 atoms, 72 k-points, light settings) to 23 s (36 atoms, 60 k-points, light settings) on 16 vCPUs, summing to 2.0 min.", "r²SCAN relaxation, 3 runs (spin-polarised): from 18 s (9 atoms, 320 k-points, 6 steps) to 35 s (18 atoms, 200 k-points, 7 steps) on 16 vCPUs (Intel Xeon), summing to 73 s.", "r²SCAN single point with band energies (18 atoms, 392 k-points, bands at 201 k-points, spin-polarised): 47 s on 16 vCPUs (Intel Xeon).", "Together these used 74 vCPU-minutes."]}}